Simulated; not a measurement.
{"formula": "MgHfTeO6", "space_group": "P-31c", "property": "spin–orbit splittings at the band edges", "method": {"name": "r²SCAN with spin–orbit coupling", "program": "dft", "known_error": "In our tests on 11 semiconductors with no atom heavier than tellurium, r²SCAN's split-off energies were typically 5% under the measured ones (in Carrier and Wei, arXiv:cond-mat/0403409), while its gaps are usually too narrow, and its spin splittings have had only one test against measurement (Sakano et al., arXiv:1205.3005)."}, "notes": ["The bands, and so the gap, were made self-consistent with spin–orbit coupling, with no atom moved.", "The crystal has an inversion, which with time reversal keeps every level twofold, so no band's spins are split.", "Coordinates of k are in the reciprocal axes of the conventional cell.", "The remaining notes are on the crystal's structure and ground state.", "The gap in r²SCAN is typically 20 to 30% too narrow, by our tests."], "structure": {"cell": {"a": 5.253, "c": 8.971}, "sites": [["Mg", "2b", 0, 0, 0], ["Hf", "2c", "1/3", "2/3", 0.25], ["Te", "2d", "2/3", "1/3", 0.25], ["O", "12i", 0.0227, 0.3619, 0.6323]], "relaxed_in": "r²SCAN", "starting_structure": "a calculated one from the Alexandria database"}, "values": {"r²SCAN_gap_without_the_coupling_eV": 3.6, "r²SCAN_gap_with_the_coupling_eV": 3.61, "valence_top_at": "near k = (0.5, −0.25, 0.33)", "conduction_bottom_at": "Γ", "valence_spin_splitting_meV": 0, "valence_spin_splitting_coefficient_α_eV_Å": 0, "conduction_spin_splitting_meV": 0, "conduction_spin_splitting_coefficient_α_eV_Å": 0}, "ground_state": {"method": "r²SCAN", "program": "dft", "energy_above_hull_meV_per_atom": 103, "magnetic_order": "none"}, "notes_on_the_results": {"notes": ["Without the coupling, neither edge is a threefold level that lies clear of the other bands, so no split-off energy is given."]}, "run_times": {"this_property": ["r²SCAN+SOC single point with band energies (18 atoms, 48 k-points, with a search for the band edges over many further k-points): 15 s on 16 vCPUs (AMD EPYC)."]}}